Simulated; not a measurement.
{"material": "amorphous B₃₉Al₃₅Si₂₆ oxide", "family": "silicate glasses and oxynitrides", "design": {"base": "Si", "second": "Al", "second_percent": 35, "third": "B", "third_percent": 39, "fourth": null, "fourth_percent": 0, "nitrogen": 0}, "nominal_atomic_percent": {"Al": 13.31, "B": 14.83, "O": 61.98, "Si": 9.89}, "method": "The learned potential PET-MAD-S 1.6 cooled 6 melts of about 100 atoms (starting temperature 4000 to 4300 K) at 110 to 120 K/ps, with its pressure corrected to DFT's, to 45% of their starting temperature, and then to 300 K in a few ps. r²SCAN+rVV10 then relaxed each glass's atoms and volume at 0 K. Springs kept the hot anions from pairing. So fast a quench leaves more disorder than a real glass has, and the composition may really crystallise or unmix. VASP then calculated the cells in r²SCAN+rVV10 at one k-point, without spin. A cell counts as relaxed if no force is over 0.15 eV/Å. A learned potential proposes how the ions follow a strain or a field, and directions in which it slides are pinned. That can leave one cell's modulus a fifth too high. The moduli are Voigt's averages, an upper bound. Neighbours are counted within 1.32 times the cation's usual distance to its three nearest anions, and their means are over the cations. The mean bond length averages each kind of bond's median. The formation energy is from the elements' crystals and molecules, whose runs had their own cutoff and k-meshes, with no correction. The electrons' responses are plain r²SCAN's. The spectrum is of independent electrons on a finer mesh, with the empty bands raised by HSE06's shift. Tauc's line is fitted where α is 30,000 to 200,000 per cm, and no gap is given where it ends well below the cells' lowest transitions. The index is at 633 nm, from ε∞ in a finite field, with that spectrum's dispersion.", "check_against_measurements": {"summary": "Against measurements on dense films and bulk glasses of oxides and oxynitrides, this method's mean error, and its root-mean-square error in a change, were: density 1% low and 5% (45 cases); Young's modulus 18% low and 21% (29 cases); index 1% high and 3% (34 cases); dielectric constant κ 3% low and 37% (76 cases); Tauc gap 13% low and 23% (31 cases, and 1 with no value). Over amorphous materials of all sorts, they were 1% high and 2% for 50 bond lengths, and 1% high and 13% for 53 coordination numbers. No formation energy or thermal conductivity was compared.", "properties": {"density": {"bar": "met", "least_change_taken_as_resolved": "12%"}, "Young's modulus": {"bar": "missed, with an error in a change of 21% (23% among films), against a bar of 11% and 64% for predicting no change", "least_change_taken_as_resolved": "26%"}, "refractive index": {"bar": "missed, with an error in a change of 4.1% among films, against a bar of 3.5% and 19% for predicting no change", "least_change_taken_as_resolved": "7%"}, "dielectric constant κ": {"bar": "missed, with an error in a change of 37% (45% among films), against a bar of 15% and 90% for predicting no change", "least_change_taken_as_resolved": "57%"}, "Tauc gap": {"bar": "missed, with an error in a change of 23%, against a bar of 9% and 39% for predicting no change", "least_change_taken_as_resolved": "26%"}, "mean bond length": {"bar": "missed, with an error in a change of 2.7% among films, against a bar of 2% and 22% for predicting no change", "least_change_taken_as_resolved": "4%"}, "mean coordination number": {"bar": "missed, with an error in a change of 13% (15% among films), against a bar of 10% and 69% for predicting no change", "least_change_taken_as_resolved": "17%"}}}, "density_g_per_cm3": {"mean": 2.286, "standard_error": 0.064, "cells": 6}, "youngs_modulus_gpa": {"mean": 59.131, "standard_error": 6.264, "cells": 6}, "refractive_index": {"mean": 1.509, "standard_error": 0.007, "cells": 4}, "static_dielectric_constant": {"mean": 4.567, "standard_error": 0.19, "cells": 4}, "tauc_gap_ev": {"mean": 6.779, "standard_error": 0.059, "cells": 4}, "mean_coordination": {"mean": 3.692, "standard_error": 0.042, "cells": 6}, "mean_bond_length_angstrom": {"mean": 1.602, "standard_error": 0.007, "cells": 6}, "formation_energy_ev_per_atom": {"mean": -2.839, "standard_error": 0.007, "cells": 6}, "reuss_lower_bound_on_youngs_modulus_gpa": 34.687, "neighbours": {"Al": {"O": {"number": 4.253, "median_distance_angstrom": 1.778}}, "B": {"O": {"number": 2.989, "median_distance_angstrom": 1.367}}, "O": {"Al": {"number": 0.908, "median_distance_angstrom": 1.778}, "B": {"number": 0.719, "median_distance_angstrom": 1.367}, "Si": {"number": 0.638, "median_distance_angstrom": 1.616}}, "Si": {"O": {"number": 4.0, "median_distance_angstrom": 1.616}}}, "spectrum": {"note": "Near and below the gap it includes the defect states that so fast a quench leaves.", "photon_energy_ev": [5.8, 6.3, 6.8, 7.3, 7.8, 8.3, 8.8, 9.3, 9.8], "epsilon_2": [0.001, 0.011, 0.028, 0.08, 0.19, 0.338, 0.581, 0.947, 1.392]}, "notes_on_the_results": {"remarks": ["HSE06's highest filled and lowest empty levels at Γ, which may be a defect's, lie 5.96, 5.72, 6.23, 5.89 eV apart in the cells. It puts the six levels on each side of the gap 1.14 eV further apart, on average, than r²SCAN does.", "Tauc's line is fitted to the cells' mean r²SCAN spectrum of independent electrons, raised by that much, where α is 30,000 to 200,000 cm⁻¹. α first reaches 10,000 cm⁻¹ at 7.05 eV and 100,000 cm⁻¹ at 8.55 eV.", "The cells' own indices are 1.498, 1.496, 1.521, 1.520, and those cells' mean density is 2.250 g/cm³."]}, "run_times": ["melt and quench on the learned potential PET-MAD-S 1.6 (with VASP's single points, to correct its pressure), 6 runs (97 to 100 atoms): 5,752 to 6,289 s each on 4 vCPUs (AMD EPYC).", "r²SCAN+rVV10 relaxation in VASP, 6 runs (97 to 100 atoms): 186 to 2,782 s each on 16 vCPUs (AMD EPYC, Intel Xeon).", "r²SCAN response to a field in VASP, 4 runs (100 atoms): 625 to 1,537 s each on 16 vCPUs (AMD EPYC, Intel Xeon).", "r²SCAN response to a field in VASP (again, by damped steps, as the Born charges had missed their sum rule) (100 atoms): 1,757 s on 16 vCPUs (AMD EPYC).", "r²SCAN+rVV10 force constants in VASP, 4 runs (100 atoms): 413 to 682 s each on 16 vCPUs (AMD EPYC).", "r²SCAN+rVV10 elastic constants in VASP, 6 runs (97 to 100 atoms): 541 to 1,344 s each on 16 vCPUs (AMD EPYC, Intel Xeon).", "HSE06 levels in VASP, 4 runs (100 atoms): 74 to 182 s each on 16 vCPUs (AMD EPYC, Intel Xeon).", "r²SCAN optical spectrum in VASP, 4 runs (100 atoms): 329 to 672 s each on 16 vCPUs (AMD EPYC, Intel Xeon)."]}